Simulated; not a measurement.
{"formula": "Cu2CdGeSe3S", "space_group": "Cm", "property": "point defect", "of": {"defect": "interstitial H"}, "method": {"name": "r²SCAN supercell at one k-point, searched from several starting structures in PBEsol, corrected for its size, and set against HSE06's band edges", "program": "VASP 6.6.1, with our DFT code for the band edges and the permittivity, and pydefect 0.10.1 for the correction", "known_error": "Hydrogen's levels were 0.07 eV from measured ones on average in eight semiconductors; formation energies were 0.5 eV off for Schottky and Frenkel pairs, nearly all in halides, and a like calculation of neutral oxygen vacancies was 0.8 eV off."}, "notes": ["H₂ is taken as no richer than at 1000 K and 1 bar, and all else is at 0 K. Steam and hydrogen's other gaseous compounds are counted only as solids at 0 K, so in a crystal that hydrogen reduces easily the true formation energy is higher.", "The remaining notes are on the crystal's structure and ground state.", "r²SCAN puts Cu's and Ag's filled d levels too high, so such a compound's gap is typically 0.6 to 1.1 eV too narrow, and can close."], "caution": "Some of these results are doubtful; see the notes after them.", "values": {"host_band_gap_eV": 1.02, "stable_charges": [1, -1], "further_charges_may_be_stable": true, "transition_levels": [{"charges": "+1/-1", "above_valence_band_eV": 0.92, "below_conduction_band_eV": 0.09}], "formation_energy_with_fermi_level_at_valence_band_top_eV": {"+1": 0.97, "-1": 2.82}, "formation_energy_with_fermi_level_in_mid_gap_eV": 1.48, "growth_for_these_energies": {"favours_the_defect": "most", "chemical_potentials_from_elements_at_0_K_eV": {"H": -0.71}, "in_equilibrium_with": ["H₂ gas at 1000 K and 1 bar"]}}, "structure": {"cell": {"a": 8.054, "b": 8.074, "c": 6.76, "beta": 126.05}, "sites": [["Cu", "4b", 0, 0.2356, 0], ["Cd", "2a", 0.4869, 0, 0.4781], ["Ge", "2a", 0.9993, 0, 0.4831], ["Se", "2a", 0.6307, 0, 0.2102], ["Se", "4b", 0.1311, 0.2315, 0.757], ["S", "2a", 0.0929, 0, 0.2239]], "relaxed_in": "r²SCAN", "starting_structure": "a calculated one from the Open Quantum Materials Database"}, "ground_state": {"method": "r²SCAN", "program": "our DFT code", "energy_above_hull_meV_per_atom": 9, "magnetic_order": "none"}, "notes_on_the_results": {"notes": ["Charges from +1 to −1 were calculated, in a supercell of 48 atoms whose images lie 10.5 Å apart. There, at one mean-value k-point, away from Γ, VASP relaxed eleven defect structures with PBEsol, and then, with r²SCAN, the best at each charge that the defect held. A relaxation stops, often at its first step in the second functional, once it is predicted to gain under 4 meV more in the first or 8 meV in the second, and that gain is counted. One that runs out of steps may have up to 50 meV left. The size correction (after Kumagai and Oba) uses a static permittivity of 11.6 to 12.0 by axis, from our DFT code's perturbation theory with r²SCAN. That functional gives this crystal a direct gap of only 0.30 eV, so the permittivity is a rough one, from a coarse k-mesh that avoids the points of high symmetry.", "Aligned by the mean electrostatic potential, HSE06's valence-band top lies 0.56 eV below r²SCAN's, and its conduction-band bottom 0.15 eV above r²SCAN's, whose gap is 0.31 eV with the supercell's settings. Unless it is said below, a deep level stays put while those edges move, so its depth changes by that edge's shift.", "The level (+1/−1) takes more than one electron at once, but there the charge 0 lies 0.08 eV higher by a hydrogen-like estimate, so near that a negative U isn't shown.", "At a charge of +1, it has 1 S at 1.35 Å, and one Cu atom has moved 0.8 Å away from it. At a charge of −1, it has 1 Ge at 1.59 Å.", "The level (+1/−1) lies so near the conduction-band bottom that the charge −1 may not be stable. Only its likeliest places were calculated, so a lower one may have been missed. Only the nearest neighbours are listed, so longer bonds may be left out."]}, "run_times": {"this_property": ["Our DFT code, r²SCAN single point (8 atoms, 60 k-points): 16 s on 4 vCPUs (Intel Xeon Platinum 8175M).", "Our DFT code, HSE06 single point with band energies (8 atoms, 80 k-points, bands at 1 k-point): 80 s on 16 vCPUs (AMD EPYC).", "Our DFT code, r²SCAN single point with band energies (8 atoms, 5×5×5 k-mesh, bands at 4 k-points): 15 s on 4 vCPUs (AMD EPYC).", "Our DFT code, r²SCAN DFPT permittivity and Born charges with their ground state (8 atoms, 48 k-points): 2.5 min on 16 vCPUs (AMD EPYC).", "Our DFT code, r²SCAN DFPT Γ-point phonons with their ground state (8 atoms, 48 k-points): 15 min on 16 vCPUs (AMD EPYC).", "pydefect, finite-size charge corrections, 11 runs: 2 s each on 4 vCPUs, summing to 22 s.", "Its runs, timed or not, include those on the perfect crystal, and any on an element, but not those behind its hull of competing phases."]}}